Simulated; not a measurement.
{"formula": "Nb2Te3", "space_group": "P2_1/m", "property": "relaxed structure and formation energy", "method": {"name": "r²SCAN", "program": "dft", "known_error": "On compounds other than oxides and halides in our tests, it missed measured formation enthalpies by 0.06 eV per atom and volumes by 1.6% on average. Its competing phases and elements may have used any of our builds. Put on one zero, their energies agreed within 0.13 meV per atom in nine of ten, but about one magnetic run in fifty ended in another state."}, "notes": ["A learned potential took the relaxation's first steps, and DFT finished it. No distortion of lower symmetry was looked for, except any that an order of spins or orbitals brings, so the crystal may be unstable against one.", "The values with spin–orbit coupling rest on a further run, with no atom moved. All the others leave it out.", "The hull is built from a list of measured and predicted phases of these elements, in the same method. Most of those were relaxed by a learned potential and then loosely by DFT, which in a few left the potential's cell as it was.", "In our tests the cohesive energies of 22 transition metals missed by 0.4 eV per atom on average, and a compound carries its elements' errors in proportion.", "The states at the Fermi level are averaged over about 0.1 eV.", "A label such as Nb1 counts that element's sites, in the structure's order.", "The formation energy is relative to bcc Nb and trigonal Te."], "structure": {"cell": {"a": 7.167, "b": 3.686, "c": 9.93, "beta": 105.69}, "sites": [["Nb", "2e", 0.1144, 0.25, 0.1332], ["Nb", "2e", 0.3287, 0.25, 0.4975], ["Te", "2e", 0.5241, 0.25, 0.2948], ["Te", "2e", 0.7283, 0.25, 0.0127], ["Te", "2e", 0.9668, 0.25, 0.6591]], "relaxed_in": "r²SCAN", "before_relaxation": {"source": "a calculated one from the Alexandria database", "space_group": "P2_1/m", "cell": {"a": 7.125, "b": 3.645, "c": 9.853, "beta": 104.74}, "sites": [["Nb", "2e", 0.1121, 0.25, 0.1368], ["Nb", "2e", 0.3194, 0.25, 0.4987], ["Te", "2e", 0.5193, 0.25, 0.2928], ["Te", "2e", 0.7251, 0.25, 0.014], ["Te", "2e", 0.9796, 0.25, 0.6566]]}}, "values": {"formation_energy_eV_per_atom": -0.523, "energy_above_hull_meV_per_atom": 32, "cohesive_energy_eV_per_atom": 4.46, "band_gap_eV": 0.0, "states_at_fermi_level_per_eV_per_atom": 0.42, "unenhanced_sommerfeld_coefficient_mJ_per_K2_per_mol_of_atoms": 1.0, "density_g_per_cm3": 7.48, "volume_Å3_per_atom": 25.25, "magnetic_order": "none", "formation_energy_with_spin_orbit_eV_per_atom": -0.516, "band_gap_with_spin_orbit_eV": 0.0, "states_at_fermi_level_with_spin_orbit_per_eV_per_atom": 0.42, "dimensions_of_bonding": 3, "is_polar": false, "nearest_neighbours_Å": {"Nb–Te": 2.7}, "neighbours": {"Nb1": "6 Te (1 at 2.70, 2 at 2.77 and 3 at 2.94 Å) and 3 Nb (2 at 3.28 and 1 at 3.53 Å) [NbTe₆ octahedron, angles 78 to 106°]", "Nb2": "6 Te (3 at 2.75, 2 at 2.92 and 1 at 3.40 Å) and 3 Nb (2 at 3.06 and 1 at 3.53 Å) [NbTe₆ octahedron, uneven bonds, angles 73 to 112°]", "Te1": "4 Nb (3 at 2.75 and 1 at 2.94 Å)", "Te2": "3 Nb (1 at 2.70 and 2 at 2.77 Å)", "Te3": "5 Nb (2 at 2.92, 2 at 2.94 and 1 at 3.40 Å)"}, "lowest_mixture_of_other_formulas": [{"formula": "Nb3Te4", "space_group": "P6_3/m", "share_of_atoms": 0.7, "formation_energy_eV_per_atom": -0.559, "structure_is_from": "the Materials Project"}, {"formula": "NbTe2", "space_group": "P6_3/mmc", "share_of_atoms": 0.3, "formation_energy_eV_per_atom": -0.546, "structure_is_by_analogy": true}], "energy_above_that_mixture_meV_per_atom": 32}, "notes_on_the_results": {"notes": ["Through its 6 Te, Nb1 shares a face with 1 Nb, edges with 4 Nb, and corners with 6 Nb (Nb–Te–Nb 121 to 131°). Through its 6 Te, Nb2 shares a face with 1 Nb, edges with 6 Nb, and corners with 6 Nb (Nb–Te–Nb 121 to 131°).", "The strongest bonds, judged by their lengths, form a three-dimensional network, which would be layers without the Nb–Te bonds of 3.40 Å or more.", "The NbTe₂ in the mixture lies 8 meV per atom below a measured form, which is in space group C2/m (COD 2310357).", "Another structure of this formula, one from the Materials Project in space group C2/m, lies 4 meV per atom below the crystal, which counts as a tie, and its volume is about 9% larger.", "The relaxed crystal is itself among the listed phases, one built by analogy with a form of Nb₂Se₃.", "No lower state came from starting with parallel or opposed spins. The first, coarse run had moments, which died in the relaxation."]}, "run_times": {"relaxation_and_ground_state": ["The learned potential PET-MAD, first guess at the structure, which DFT may not use (10 atoms): 11 s on 4 vCPUs (AMD EPYC).", "r²SCAN single point, 4 runs (10 atoms): from 12 s (140 k-points, light settings) to 18 s (48 k-points, spin-polarised) on 4 vCPUs (AMD EPYC), summing to 57 s.", "r²SCAN single point, 9 runs: from 10 s (10 atoms, 120 k-points, spin-polarised, light settings) to 28 s (20 atoms, 72 k-points, spin-polarised, light settings) on 16 vCPUs (AMD EPYC), summing to 2.5 min.", "r²SCAN relaxation, 2 runs (10 atoms, 144 k-points, spin-polarised, 8 steps): 33 to 37 s each on 16 vCPUs (AMD EPYC).", "r²SCAN single point with band energies (10 atoms, 168 k-points, bands at 261 k-points): 19 s on 16 vCPUs (AMD EPYC).", "r²SCAN single point with density of states (10 atoms, 80 k-points, 640-point k-mesh for the density of states): 22 s on 16 vCPUs (AMD EPYC).", "r²SCAN+SOC single point with density of states (10 atoms, 80 k-points, 640-point k-mesh for the density of states): 43 s on 16 vCPUs (AMD EPYC).", "Together these used 86 vCPU-minutes."]}}